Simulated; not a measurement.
{"formula": "ZrNb3(PO4)6", "space_group": "R3", "property": "band gap and magnetic moments under pressure", "method": {"name": "r²SCAN, from cells of slightly less and more volume with the shape and atoms relaxed, at 0 K", "program": "dft", "known_error": "In our tests of r²SCAN on nine mostly stiff crystals without moments, the gap's dE/d ln V was on average 1.0 eV from the measured one and its dE/dP 7 meV per GPa, though a soft crystal's error per GPa can be many times that, and those tests say nothing of a magnet's slopes."}, "notes": ["The remaining notes are on the crystal's structure and ground state.", "r²SCAN can choose the wrong magnetic order, or give one to a crystal that really has none."], "caution": "Some of these results are doubtful; see the notes after them.", "values": {"gap_slope_with_pressure_meV_per_GPa": 6.7, "gap_slope_with_log_volume_eV": -0.44, "least_direct_gap_slope_with_log_volume_eV": -0.28, "log_moment_slope_with_log_volume": null, "hydrostatic_bulk_modulus_GPa": 65.8}, "structure": {"cell": {"a": 8.784, "c": 22.283}, "sites": [["Zr", "3a", 0, 0, 0.0003], ["Nb", "3a", 0, 0, 0.2186], ["Nb", "3a", 0, 0, 0.502], ["Nb", "3a", 0, 0, 0.7189], ["P", "9b", 0.0492, 0.3834, 0.7769], ["P", "9b", 0.0566, 0.6747, 0.2776], ["O", "9b", 0.0066, 0.8222, 0.5547], ["O", "9b", 0.0257, 0.8314, 0.2683], ["O", "9b", 0.0431, 0.2083, 0.056], ["O", "9b", 0.042, 0.2075, 0.7691], ["O", "9b", 0.154, 0.4728, 0.1207], ["O", "9b", 0.1596, 0.7072, 0.6172], ["O", "9b", 0.1606, 0.4748, 0.833], ["O", "9b", 0.1706, 0.7117, 0.3332]], "relaxed_in": "r²SCAN", "starting_structure": "a guess, made by putting other elements into another crystal's structure, and relaxing or resizing it with learned potentials"}, "ground_state": {"method": "r²SCAN", "program": "dft", "energy_above_hull_meV_per_atom": 0, "band_gap_eV": 0.13, "magnetic_order": "ferromagnetic"}, "notes_on_the_results": {"notes": ["With 1% less and more volume (steps of 0.01 in ln V), and the shape and atoms relaxed, in the same magnetic order, the pressure changes by +0.61 and −0.70 GPa, which is a bulk modulus of 65.8 GPa. Each 1% of volume changes a by 0.02% and c by 0.96%.", "The r²SCAN gap changes by +6 meV when squeezed and by −3 meV when stretched, so dE/d ln V is −0.44 eV and dE/dP is 6.7 meV per GPa. The two sides differ, so that slope is rough.", "The least direct gap changes by +4 meV when squeezed and by −1 meV when stretched, so its dE/d ln V is −0.28 eV and its dE/dP is 4.3 meV per GPa. The two sides differ, so that slope is rough.", "The moments are too weak for a slope, at 0.033 μB per atom. From the squeezed cell to the stretched one, the integral of the spin density's size is 0.033, 0.033 and 0.033 μB per atom.", "Its elastic constants didn't settle whether the structure is mechanically stable, and these results are for it with its symmetry kept.", "A slope of under 1 eV in the volume is within the method's error, so even its sign is unsure.", "The remaining notes are on the crystal's structure and ground state.", "Without a U, the gap in r²SCAN of a compound with moments on an open d shell can be several times too narrow."]}, "run_times": {"this_property": ["r²SCAN relaxation in a fixed cell, 5 runs (34 atoms, 98 k-points, spin-polarised): from 42 s (1 step) to 2.8 min (9 steps) on 16 vCPUs (AMD EPYC), summing to 8.7 min.", "r²SCAN single point with band energies, 3 runs (34 atoms, 98 k-points, bands at 45 k-points, spin-polarised): 66 to 82 s each on 16 vCPUs (AMD EPYC), summing to 3.6 min.", "Together these used 3.3 vCPU-hours."]}}